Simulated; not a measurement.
{"formula": "TiTaMn2Ir2Al2", "space_group": "P-4m2", "property": "magnetic moments under pressure", "method": {"name": "r²SCAN, from cells of slightly less and more volume with the shape and atoms relaxed, at 0 K", "program": "dft", "known_error": "In our tests of r²SCAN on three strongly magnetic metals, the net moment's fall with pressure was within 12% of the measured one in two of them, but three times too small in YFe₂, and in 29 crystals whose d ln m/d ln V was 1 or more, another meta-GGA found no magnetic order in half, and typically differed by a factor of two in the rest."}, "notes": ["The values leave out spin–orbit coupling.", "The remaining notes are on the crystal's structure and ground state.", "r²SCAN can give a metal moments that are too large, or that the real one lacks, and can choose the wrong order."], "caution": "Some of these results are doubtful; see the notes after them.", "structure": {"cell": {"a": 4.285, "c": 6.013}, "sites": [["Ti", "1a", 0, 0, 0], ["Ta", "1c", 0.5, 0.5, 0.5], ["Mn", "2g", 0, 0.5, 0.2481], ["Ir", "2g", 0, 0.5, 0.7537], ["Al", "1b", 0.5, 0.5, 0], ["Al", "1d", 0, 0, 0.5]], "relaxed_in": "r²SCAN", "starting_structure": "a calculated one from the Open Quantum Materials Database"}, "values": {"log_moment_slope_with_log_volume": 3.24, "hydrostatic_bulk_modulus_GPa": 228}, "ground_state": {"method": "r²SCAN", "program": "dft", "energy_above_hull_meV_per_atom": 21, "magnetic_order": "ferromagnetic"}, "notes_on_the_results": {"notes": ["Those differ slightly, which adds to the error of any difference between the runs, and can by itself fail a check.", "With 2% less and more volume (steps of 0.02 in ln V), and the shape and atoms relaxed, in the same magnetic order, the pressure changes by +4.77 and −4.36 GPa, which is a bulk modulus of 228 GPa. Each 1% of volume changes a by 0.33% and c by 0.33%.", "The integral of the spin density's size, which is 0.26 μB per atom, changes by −6.14% when squeezed and by +6.82% when stretched, so d ln m/d ln V is 3.24. The net moment changes by −0.001 and 0.000 μB per formula unit.", "Its elastic constants didn't settle whether the structure is mechanically stable, and these results are for it with its symmetry kept.", "The remaining notes are on the crystal's structure and ground state.", "In its magnetic order, a distortion shifts atoms by up to 0.05 Å, which is averaged out in the structure that is given."]}, "run_times": {"this_property": ["r²SCAN relaxation in a fixed cell, 6 runs (32 atoms, 192 k-points, spin-polarised): from 2.0 min (2 steps) to 4.4 min (4 steps) on 16 vCPUs (AMD EPYC), summing to 21 min.", "r²SCAN relaxation in a fixed cell (32 atoms, 192 k-points, spin-polarised, 4 steps): 78 min on 16 vCPUs (AMD EPYC).", "Together these used 26 vCPU-hours."]}}